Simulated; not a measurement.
{"formula": "CaRh2O4", "space_group": "Pnma", "property": "band gap under pressure", "method": {"name": "r²SCAN, from cells of slightly less and more volume with the shape and atoms relaxed, at 0 K", "program": "dft", "known_error": "In our tests of r²SCAN on nine mostly stiff crystals without moments, the gap's dE/d ln V was on average 1.0 eV from the measured one and its dE/dP 7 meV per GPa, though a soft crystal's error per GPa can be many times that."}, "notes": ["The remaining notes are on the crystal's structure and ground state.", "In our tests on compounds of Rh, Ir, Pd, Pt or Au with oxygen or a halogen, the gap in r²SCAN was typically 30 to 50% narrower than HSE06's, which may itself be too wide."], "values": {"gap_slope_with_pressure_meV_per_GPa": 14.0, "gap_slope_with_log_volume_eV": -2.82, "least_direct_gap_slope_with_log_volume_eV": -2.71, "hydrostatic_bulk_modulus_GPa": 202}, "structure": {"cell": {"a": 9.027, "b": 3.116, "c": 10.775}, "sites": [["Ca", "4c", 0.2348, 0.25, 0.161], ["Rh", "4c", 0.0529, 0.25, 0.3838], ["Rh", "4c", 0.0911, 0.25, 0.9019], ["O", "4c", 0.0878, 0.25, 0.5733], ["O", "4c", 0.307, 0.25, 0.8323], ["O", "4c", 0.3818, 0.25, 0.5275], ["O", "4c", 0.4597, 0.25, 0.2888]], "relaxed_in": "r²SCAN", "starting_structure": "a measured one from the Crystallography Open Database"}, "ground_state": {"method": "r²SCAN", "program": "dft", "energy_above_hull_meV_per_atom": 0, "band_gap_eV": 1.22, "magnetic_order": "none"}, "notes_on_the_results": {"notes": ["With 2% less and more volume (steps of 0.02 in ln V), and the shape and atoms relaxed, the pressure changes by +4.23 and −3.84 GPa, which is a bulk modulus of 202 GPa. Each 1% of volume changes a by 0.43%, b by 0.25% and c by 0.31%.", "The r²SCAN gap changes by +58 meV when squeezed and by −55 meV when stretched, so dE/d ln V is −2.82 eV and dE/dP is 14.0 meV per GPa.", "The least direct gap changes by +56 meV when squeezed and by −53 meV when stretched, so its dE/d ln V is −2.71 eV and its dE/dP is 13.5 meV per GPa."]}, "run_times": {"this_property": ["r²SCAN relaxation in a fixed cell, 6 runs (28 atoms, 120 k-points): from 19 s (2 steps) to 35 s (5 steps) on 16 vCPUs (AMD EPYC), summing to 2.6 min.", "r²SCAN single point with band energies, 3 runs (28 atoms): from 12 s (40 k-points, bands at 37 k-points) to 13 s (32 k-points, bands at 30 k-points) on 16 vCPUs (AMD EPYC), summing to 38 s.", "Together these used 51 vCPU-minutes."]}}